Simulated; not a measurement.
{"formula": "CaMgGeO4", "space_group": "Pnma", "property": "spin–orbit splittings at the band edges", "method": {"name": "r²SCAN with spin–orbit coupling", "program": "dft", "known_error": "In our tests on 11 semiconductors with no atom heavier than tellurium, r²SCAN's split-off energies were typically 5% under the measured ones (in Carrier and Wei, arXiv:cond-mat/0403409), while its gaps are usually too narrow, and its spin splittings have had only one test against measurement (Sakano et al., arXiv:1205.3005)."}, "notes": ["The bands, and so the gap, were made self-consistent with spin–orbit coupling, with no atom moved.", "The crystal has an inversion, which with time reversal keeps every level twofold, so no band's spins are split.", "Coordinates of k are in the reciprocal axes of the conventional cell.", "The remaining notes are on the crystal's structure and ground state.", "The gap in r²SCAN is typically 20 to 30% too narrow, by our tests."], "structure": {"cell": {"a": 11.241, "b": 6.378, "c": 4.994}, "sites": [["Ca", "4c", 0.2255, 0.25, 0.4881], ["Mg", "4a", 0, 0, 0], ["Ge", "4c", 0.4199, 0.25, 0.9213], ["O", "4c", 0.0576, 0.25, 0.756], ["O", "4c", 0.4209, 0.25, 0.2692], ["O", "8d", 0.1475, 0.5319, 0.2645]], "relaxed_in": "r²SCAN", "starting_structure": "a calculated one from the Materials Project"}, "values": {"r²SCAN_gap_without_the_coupling_eV": 4.45, "r²SCAN_gap_with_the_coupling_eV": 4.45, "valence_top_at": "near k = (0, 0, 0.15)", "conduction_bottom_at": "Γ", "valence_spin_splitting_meV": 0, "valence_spin_splitting_coefficient_α_eV_Å": 0, "conduction_spin_splitting_meV": 0, "conduction_spin_splitting_coefficient_α_eV_Å": 0}, "ground_state": {"method": "r²SCAN", "program": "dft", "energy_above_hull_meV_per_atom": 0, "magnetic_order": "none"}, "notes_on_the_results": {"notes": ["Without the coupling, neither edge is a threefold level that lies clear of the other bands, so no split-off energy is given."]}, "run_times": {"this_property": ["r²SCAN+SOC single point with band energies (28 atoms, 24 k-points, with a search for the band edges): 9.8 min on 16 vCPUs (AMD EPYC)."]}}